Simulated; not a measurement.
{"formula": "HoNiSb", "space_group": "F-43m", "property": "the gap in a hybrid that is tuned to an exact condition in this crystal", "method": {"name": "an optimally tuned hybrid, starting from the crystal as relaxed in r²SCAN", "program": "Our DFT code; Quantum ESPRESSO 7.5 and the patched development version 8.0dev_s227 for the tuning; Wannier90 4.0.3", "run_in": "an optimally tuned hybrid", "in_general": "It is a PBE-based variant of Wing et al.'s hybrid (arXiv:2012.03278). Exact exchange has a share 1/ε∞ at long range. At short range it is tuned until removing an electron from a valence Wannier function costs its level's depth. Elements beyond Ni bring spin–orbit coupling. On 16 simple solids' measured cells, ours missed measured gaps by 0.13 eV on average, 0.4 at worst, allowing for omitted zero-point motion. Quantum ESPRESSO gives the energies, Wannier90 the function, pydefect the images' term and our DFT code the bands. Our own scripts find the share and the function's level and spread, and take spin–orbit coupling and off-mesh edges from a simpler hybrid.", "caveats": ["With r²SCAN's permittivity in place of a hybrid's, this version's gaps lay 0.1 eV under the published method's on average in 16 solids, and 0.3 eV under at most.", "Our PAW files hold the 4f electrons of Ho in the core, as those of a trivalent ion, so its 4f moments and levels are left out unless a method treats that shell by name."]}, "notes": ["The crystal as relaxed in r²SCAN was calculated, with no atom moved, in a hybrid based on PBE whose share of exact exchange changes smoothly with the distance between electrons, from one value to another, and is half-way at 1.3 Å. That distance, set by a range parameter of 0.2 per bohr, is held fixed. Quantum ESPRESSO and Wannier90 tuned the share, and our DFT code gave the bands.", "The share at short range was tuned on a Wannier function of the topmost isolated valence bands (8 per formula unit). Of the functions nearest to Sb, which make up 73% of the levels near the valence top, it had the highest mean level in a first trial. Its centre is 0.39 Å from Sb, and its spread is 4.57 Å².", "The 4f electrons of Ho are held in the core, so this is the gap between the other bands, and any 4f level inside it is missed. The hybrid's stated error wasn't measured on such crystals."], "structure": {"cell": {"a": 6.286}, "sites": [["Ho", "4a", 0, 0, 0], ["Ni", "4c", 0.25, 0.25, 0.25], ["Sb", "4b", 0.5, 0.5, 0.5]], "relaxed_in": "r²SCAN", "starting_structure": "a measured one from the Crystallography Open Database"}, "values": {"band_gap_by_the_optimally_tuned_hybrid_in_eV": 0.46, "excess_of_the_least_direct_gap_over_the_band_gap_by_the_optimally_tuned_hybrid_in_eV": 1.01, "tuned_share_of_exact_exchange_at_short_range_in_%": 17.4, "spread_of_the_Wannier_function_that_it's_tuned_on_in_Å²": 4.57}, "notes_on_the_results": {"notes": ["At long range the share is 6.0%, the inverse of the electronic permittivity, which by perturbation theory in r²SCAN is 16.7.", "In exact theory, taking an electron out of the highest filled level costs just that level's depth. A solid's bands are too spread out to show whether a hybrid obeys this, so it is asked of the function. In a cell of 39 atoms, with 0.13 eV added for the hole's periodic images, taking the electron out cost 0.01 eV less than the depth at a share of 18%, and 0.05 eV less than the depth at a share of 22%. A straight line through those gives the tuned share, 17.4%. An error of a tenth in the images' term would move that by 1.2 points.", "Band gap in the tuned hybrid, without spin–orbit coupling: 0.46 eV, indirect, from Γ to X. The least direct gap is 1.48 eV, at a point near k = (0.17, 0.06, 0). Here k is in the reciprocal axes of the conventional cell.", "Our DFT code can't include spin–orbit coupling with that core, and with Sb present the coupling may narrow the gap by some tenths of an eV or more."]}, "run_times": {"this_calculation": ["Our DFT code, r²SCAN DFPT permittivity and Born charges with their ground state (3 atoms, 7×7×7 k-mesh, 10×10×10 non-uniform k-mesh for the field's response in a reduced basis): 72 s on 4 vCPUs (Intel Xeon).", "pydefect, image-charge correction: 2 s on 4 vCPUs (AMD EPYC).", "Our DFT code, PBE-based global hybrid single point (3 atoms, 6×6×6 k-mesh): 13 s on 16 vCPUs (Intel Xeon).", "Our DFT code, PBE-based global hybrid single point with band energies (3 atoms, 6×6×6 k-mesh, bands at 1 k-point): 9 s on 16 vCPUs (AMD EPYC).", "Our DFT code, range-separated hybrid single point (3 atoms, 6×6×6 k-mesh): 10 s on 16 vCPUs (AMD EPYC)."]}}